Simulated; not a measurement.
{"formula": "Y2Ni2Ag", "space_group": "Cmmm", "property": "optical response and colour of a metal", "method": {"name": "r²SCAN", "program": "dft", "known_error": "In our tests on 21 metals, its reflectance near 633 nm missed the measured one by 4 percentage points in the median, but by 19 to 28 in copper, TiN and AuAl₂, and in an earlier test by 38 in VN."}, "notes": ["The spectrum is that of independent particles, without local fields or spin–orbit coupling. The free electrons' damping isn't calculated, but taken as 0.1 eV. The transitions between bands are smeared by 0.1 eV, and their lifetimes, which would smooth peaks and dips, are left out.", "A reflectance is a flat surface's at normal incidence, and the colour is that of its mirror reflection in daylight. They and ε are means over polarisations. The film is free-standing and has that mean ε, and the sunlight is AM1.5G. The sphere is far smaller than the wavelength, and a value for a range is a mean over photon energy.", "r²SCAN puts the filled d bands of Ag too high, so any transitions from them begin too low, in a true metal by some tenths of an eV.", "The lowest plasmon is taken as the first energy at which ε₁ rises through zero with an ε₂ under 2, or under 5 if that zero is sharp. The strongest peak of energy loss can lie far higher. Over 8 eV ε₁ often grazes zero, so the plasmon can be many eV wide, and another zero could have counted. Its energy hasn't been tested against measurement."], "values": {"unscreened_plasma_energy_of_free_electrons_eV": 4.29, "least_unscreened_plasma_energy_over_polarisations_eV": 3.93, "polarisation_of_plasmon_and_onset": "along a", "lowest_plasmon_eV": 11.94, "interband_onset_eV": null, "reflectance_percent": {"450 nm": 51, "550 nm": 57, "633 nm": 57, "650 nm": 57}, "permittivity_at_633_nm": {"ε1": -4.4, "ε2": 18}, "interband_ε2": {"0.5 eV": 68, "0.75 eV": 35, "1 eV": 28, "1.25 eV": 23, "1.5 eV": 23, "2 eV": 17, "3 eV": 11, "5 eV": 4.5}, "plasmonic_quality_−ε1/ε2_at_633_nm": 0.25, "colour_CIELAB": {"L*": 80, "a*": -1, "b*": 5, "C*": 5}, "sunlight_absorbed_by_an_opaque_piece_percent": 39, "daylight_through_a_10_nm_film_percent": 28, "width_of_hyperbolic_range_eV": 0.0, "absorption_of_a_small_sphere_in_water_um2_per_um3": {"400 to 700 nm": 20, "700 to 1350 nm": 5.9}, "mean_interband_ε2_from_800_to_2500_nm": 32}, "structure": {"cell": {"a": 3.86, "b": 13.78, "c": 3.663}, "sites": [["Y", "4i", 0, 0.1338, 0], ["Ni", "4j", 0, 0.2998, 0.5], ["Ag", "2c", 0.5, 0, 0.5]], "relaxed_in": "r²SCAN", "starting_structure": "a calculated one, made by putting other elements into a structure from the Materials Project or the Crystallography Open Database and relaxing it with the learned potential PET-OMat"}, "ground_state": {"method": "r²SCAN", "program": "dft", "energy_above_hull_meV_per_atom": 0, "magnetic_order": "none"}, "notes_on_the_results": {"notes": ["The free electrons' plasma energy is 4.29 eV (4.6 along a, 4.3 along b and 3.9 along c). The plasmon is given for light polarised along a, where the crystal conducts best. With the transitions between bands, the lowest plasmon lies at 11.94 eV, where that polarisation's ε₁ rises through zero and ε₂, with the free electrons' part, is 0.82.", "For light polarised along a, the ε₂ of the transitions between bands is already over 1 at 0.3 eV, the lowest energy that is looked at, so no onset is given. A clear window, in which it stays under 1 just above the plasmon, is looked for only where the plasmon lies under 5 eV.", "At 633 nm, depending on the polarisation, it reflects 56% along a, 57% along b and 59% along c, a contrast of 3 points.", "The absorption of a small sphere of it in water has no strong, clear peak between 0.5 and 5 eV, but rises to 88 μm² per μm³ by 5 eV. The sphere's plasmon needs ε₁ near −3.5 and a small ε₂.", "From 5.16 eV to 5.52 eV, ε₁ is negative for one polarisation and positive for another, and that is the widest of several such stretches. But to count as hyperbolic it has to be larger in size than ε₂ in both, and no such range is 0.05 eV wide. Within that stretch it comes nearest at 5.28 eV, where ε is −0.49 + 4.4i along a, 0.64 + 4.4i along b and −1.1 + 5.7i along c."]}, "run_times": {"this_property": ["r²SCAN single point with independent-particle optics (5 atoms, 576 k-points, 49 empty bands): 21 min on 4 vCPUs (AMD EPYC)."]}}